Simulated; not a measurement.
{"formula": "LiPaNpO6", "space_group": "P-31c", "property": "orbital make-up of the electronic states", "method": {"name": "r²SCAN, with Löwdin's projections of the states", "program": "our DFT code", "known_error": "In our tests on 61 crystals, our DFT code and VASP agreed within 0.05 eV on a centre and 1 point on a share nine times in ten, but another choice of orbitals often changes a share by 10 to 60% of itself, and typically moves a centre by 0.1 eV, or by 0.3 for an early metal's d and 0.7 for a metal's p."}, "notes": ["Our DFT code projects the states on free atoms' orbitals, made orthogonal by Löwdin's method, and our own script averages over energy, so counts and shares are approximate.", "A shell's centre is the mean energy of the middle 80% of its filled states, over all its element's atoms, and its marks are the means around their 10% and 90% points. Its count includes its share of the bonds, so a formally empty shell has one too.", "What a shell has below the lowest energy that is counted, as in the 2s bands of N, O and F, is left out, so its count can be short.", "Energies are from the valence-band top, and states are counted down to −12 eV. A shell may have gaps between its marks, so its centre is a mean and needn't be a level. Weight in a distant band can pull a mark far out, and the centre too.", "In reality the 5f states of Pa and Np are much changed by spin–orbit coupling and by correlation, which are left out, so their figures are only a rough guide.", "The shares of the highest filled and the lowest empty state are means over any states that are degenerate with them. Those within 0.3 eV can differ, since a flatter band nearby can outweigh that state.", "The rest of the states lies in shells that aren't named, such as most elements' outer s, or in no orbital, as between the atoms. Most metals' empty p shells aren't projected on, so their neighbours' counts and shares take in part of that weight.", "The d shells of Pa and Np are wide enough to take in part of the neighbours' states, so their weight in the filled states can be too high.", "The remaining notes are on the crystal's structure and ground state.", "Few compounds of Pa have been made, so a missing competing phase is likelier than usual.", "A partly filled 5f shell has several states in r²SCAN, and a calculation can end in one that is up to 0.1 eV per atom above the lowest, with another gap and another ranking of the magnetic orders.", "The ground state's moments on neptunium are the spins alone, without the orbital moments that spin–orbit coupling brings. The real moments on neptunium, and their order, may be quite different, or they may vanish.", "r²SCAN puts the filled 5f levels of neptunium too high and the empty ones too low, so the real gap may be much wider than r²SCAN's, as it was by 1.5 to 2 eV in our tests of three dioxides.", "With spin–orbit coupling a gap in r²SCAN is usually too narrow, so it needn't be nearer the real one than the gap without.", "r²SCAN can choose the wrong magnetic order, or give one to a crystal that really has none."], "caution": "The crystal's structure or ground state is in some doubt; see the notes after the results.", "values": {"filled_shells": {"Pa 6d": {"electrons_per_atom": 1.5, "centre_eV": -3.46, "lower_mark_eV": -4.5, "upper_mark_eV": -1.6}, "Pa 5f": {"electrons_per_atom": 1.4, "centre_eV": -2.21, "lower_mark_eV": -3.5, "upper_mark_eV": -1.1}, "Np 6d": {"electrons_per_atom": 1.6, "centre_eV": -3.66, "lower_mark_eV": -4.5, "upper_mark_eV": -2.3}, "Np 5f": {"electrons_per_atom": 3.6, "centre_eV": -1.65, "lower_mark_eV": -3.3, "upper_mark_eV": 0.0}, "O 2p": {"electrons_per_atom": 4.6, "centre_eV": -2.47, "lower_mark_eV": -4.2, "upper_mark_eV": -0.9}}, "shares_within_0.3_eV_of_the_valence_band_top_percent": {"Np 5f": 95, "O 2p": 4, "the rest": 1}, "shares_within_0.3_eV_of_the_conduction_band_bottom_percent": {"Np 5f": 81, "O 2p": 8, "Pa 5f": 8, "Pa 6d": 1, "the rest": 1}, "shares_of_the_highest_filled_state_percent": {"Np 5f": 96, "O 2p": 3, "the rest": 1}, "shares_of_the_lowest_empty_state_percent": {"Np 5f": 80, "Pa 5f": 14, "O 2p": 5, "the rest": 1}}, "structure": {"cell": {"a": 5.276, "c": 9.813}, "sites": [["Li", "2c", "1/3", "2/3", 0.25], ["Pa", "2b", 0, 0, 0], ["Np", "2d", "2/3", "1/3", 0.25], ["O", "12i", 0.013, 0.3419, 0.6317]], "relaxed_in": "r²SCAN", "starting_structure": "a calculated one from the Alexandria database"}, "ground_state": {"method": "r²SCAN", "program": "our DFT code", "energy_above_hull_meV_per_atom": 43, "magnetic_order": "antiferromagnetic", "kind_of_order_is_decided_in_this_method": false}, "notes_on_the_results": {"notes": ["The remaining notes are on the crystal's structure and ground state.", "The magnetic order is undecided, since the lowest states are too close to rank with confidence."]}, "run_times": {"this_property": ["Our DFT code, r²SCAN single point with density of states (18 atoms, 108 k-points, 864-point k-mesh for the density of states, spin-polarised): 2.2 min on 16 vCPUs (Intel Xeon)."]}}